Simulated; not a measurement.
{"formula": "Ba2Ca2Sb2S", "space_group": "I4/mmm", "property": "electric field gradients and quadrupole couplings", "method": {"name": "r²SCAN+rVV10", "program": "dft", "known_error": "In our tests on 74 crystals, 83 quadrupole couplings of various elements lay typically 10% from the measured ones, and within 25% four times in five, though small ones can be far off."}, "notes": ["The gradients are for atoms at rest. Vzz is the tensor's principal value of largest size. A coupling is the size of eQVzz/h, for the isotope's tabulated quadrupole moment Q (Stone, IAEA, INDC(NDS)-0833, 2021).", "Spin–orbit coupling is left out, which can move the gradients at and beside Sb. In our tests it moved some heavy elements' by next to nothing, and Bi's in Bi₂Se₃ by over half.", "The remaining notes are on the crystal's structure and ground state.", "Without spin–orbit coupling, a narrow gap in r²SCAN+rVV10 of a compound of Sb, Te, Hg or Tl can be too wide as well as too narrow.", "With spin–orbit coupling a gap in r²SCAN+rVV10 is usually too narrow, so it needn't be nearer the real one than the gap without."], "values": {"sites": {"Ba": {"Vzz_1e21_V_per_m2": -7.68, "asymmetry": 0.0, "isotope": "137Ba", "quadrupole_coupling_size_MHz": 43.8, "highest_NQR_line_MHz": 21.9}, "Ca": {"Vzz_1e21_V_per_m2": -5.11, "asymmetry": 0.12, "isotope": "43Ca", "quadrupole_coupling_size_MHz": 5.04, "highest_NQR_line_MHz": 1.08}, "Sb": {"Vzz_1e21_V_per_m2": -4.21, "asymmetry": 0.0, "Vzz_axis": "along c (towards a neighbouring Ba)", "isotope": "121Sb", "quadrupole_coupling_size_MHz": 55.3, "highest_NQR_line_MHz": 16.6}, "S": {"Vzz_1e21_V_per_m2": 1.74, "asymmetry": 0.0, "isotope": "33S", "quadrupole_coupling_size_MHz": 2.93, "highest_NQR_line_MHz": 1.46}}}, "structure": {"cell": {"a": 5.221, "c": 17.949}, "sites": [["Ba", "4e", 0, 0, 0.1742], ["Ca", "4c", 0, 0.5, 0], ["Sb", "4e", 0, 0, 0.3738], ["S", "2a", 0, 0, 0]], "relaxed_in": "r²SCAN+rVV10", "starting_structure": "a calculated one from the Alexandria database"}, "ground_state": {"method": "r²SCAN+rVV10", "program": "dft", "energy_above_hull_meV_per_atom": 0, "magnetic_order": "none"}, "notes_on_the_results": {"notes": ["By Löwdin's projections, Sb's p orbital along the axis of Vzz holds 1.41 electrons, and the two across it 1.37 each on average. These counts move charge from anions to cations, so they compare only between sites with like neighbours, and to about 0.03 electron. In our tests an imbalance of under 0.2 electron followed the gradient poorly."]}, "run_times": {"this_property": ["r²SCAN+rVV10 single point with electric field gradients (7 atoms, 147 k-points): 13 s on 4 vCPUs (AMD EPYC).", "r²SCAN+rVV10 single point (7 atoms, 147 k-points): 12 s on 4 vCPUs (AMD EPYC).", "Together these used 1.7 vCPU-minutes."]}}